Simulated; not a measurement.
{"formula": "Tl3MnIn3Br8", "space_group": "R-3m", "property": "electric field gradients and quadrupole couplings", "method": {"name": "r²SCAN+U+rVV10 (U = 1.7 eV on Mn)", "program": "dft", "known_error": "In our tests on 74 crystals, none a known magnet or with a U, 83 quadrupole couplings lay typically 10% from the measured ones, but small ones can be far off, and in four salts with nearly degenerate d orbitals Fe's Mössbauer splittings were mostly 1.6 to 3 times too large."}, "notes": ["The gradients are for atoms at rest. Vzz is the tensor's principal value of largest size. A coupling is the size of eQVzz/h, for the isotope's tabulated quadrupole moment Q (Stone, IAEA, INDC(NDS)-0833, 2021). A site's number counts its element's sites in the structure's order.", "Spin–orbit coupling is left out, which can move the gradients at and beside Tl and In. In our tests it moved some heavy elements' by next to nothing, and Bi's in Bi₂Se₃ by over half.", "We haven't compared a gradient at Tl with measurement, so the known error doesn't cover it.", "The gradients are those of the magnetic state, whose order, uneven filling of the orbitals or slight distortion can give a site a gradient or an asymmetry that the structure's symmetry forbids. Where it makes a site's atoms differ, the largest is given. An NQR line leaves out the hyperfine field of that order, which would split it.", "The remaining notes are on the crystal's structure and ground state.", "In our tests on five chlorides and bromides, the gap in r²SCAN with a U was up to 1.5 eV too narrow.", "With spin–orbit coupling a gap in r²SCAN+U+rVV10 is usually too narrow, so it needn't be nearer the real one than the gap without.", "r²SCAN+U+rVV10 can choose the wrong magnetic order, or give one to a crystal that really has none."], "caution": "Some of these results are doubtful; see the notes after them.", "structure": {"cell": {"a": 9.193, "c": 22.561}, "sites": [["Tl", "9d", 0.5, 0, 0.5], ["Mn", "3a", 0, 0, 0], ["In", "9e", 0.5, 0, 0], ["Br", "6c", 0, 0, 0.251], ["Br", "18h", 0.1405, 0.8595, 0.0696]], "relaxed_in": "r²SCAN+U+rVV10 (U = 1.7 eV on Mn)", "starting_structure": "a calculated one from the Alexandria database"}, "values": {"sites": {"Tl": {"Vzz_1e21_V_per_m2": 7.08, "asymmetry": 0.43}, "Mn": {"Vzz_1e21_V_per_m2": 0.068, "asymmetry": 0.87, "isotope": "55Mn", "quadrupole_coupling_size_MHz": 0.541, "highest_NQR_line_MHz": 0.146}, "In": {"Vzz_1e21_V_per_m2": 2.72, "asymmetry": 0.37, "isotope": "115In", "quadrupole_coupling_size_MHz": 50.7, "highest_NQR_line_MHz": 8.36}, "Br1": {"Vzz_1e21_V_per_m2": 0.074, "asymmetry": 0.12, "Vzz_axis": "along c", "isotope": "79Br", "quadrupole_coupling_size_MHz": 0.556, "highest_NQR_line_MHz": 0.278}, "Br2": {"Vzz_1e21_V_per_m2": 5.15, "asymmetry": 0.02, "Vzz_axis": "towards a neighbouring Mn", "isotope": "79Br", "quadrupole_coupling_size_MHz": 38.4, "highest_NQR_line_MHz": 19.2}}}, "ground_state": {"method": "r²SCAN+U+rVV10", "program": "dft", "energy_above_hull_meV_per_atom": 72, "magnetic_order": "antiferromagnetic"}, "notes_on_the_results": {"notes": ["By Löwdin's projections, Br1's p orbital along the axis of Vzz holds 1.77 electrons, and the two across it 1.77 each on average; Br2's p orbital along the axis of Vzz holds 1.84 electrons, and the two across it 1.80 each on average. These counts move charge from anions to cations, so they compare only between sites with like neighbours, and to about 0.03 electron. In our tests an imbalance of under 0.2 electron followed the gradient poorly.", "Where the asymmetry is near 1, Vzz's sign and axis say little.", "The remaining notes are on the crystal's structure and ground state.", "The spins lie 9.2 Å or more apart and hardly couple, so they would be paramagnetic at all but the lowest temperatures.", "The ground state's band edges weren't searched for again with spin–orbit coupling, so its gap with that may be too wide."]}, "run_times": {"this_property": ["r²SCAN+U+rVV10 single point with electric field gradients (30 atoms, 32 k-points, spin-polarised): 80 s on 16 vCPUs (Intel Xeon).", "r²SCAN+U+rVV10 single point (30 atoms, 32 k-points, spin-polarised): 3.0 min on 16 vCPUs (Intel Xeon).", "Together these used 69 vCPU-minutes."]}}